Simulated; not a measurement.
{"formula": "Ca4ZrTa3N8", "space_group": "R-3m", "property": "relaxed structure and formation energy", "method": {"name": "r²SCAN", "program": "dft", "known_error": "On compounds other than oxides and halides in our tests, it missed measured formation enthalpies by 0.06 eV per atom and volumes by 1.6% on average. Its competing phases and elements may have used any of our builds. Put on one zero, their energies agreed within 0.13 meV per atom in nine of ten, but about one magnetic run in fifty ended in another state."}, "notes": ["A learned potential took the relaxation's first steps, and DFT finished it. No distortion of lower symmetry was looked for, except any that an order of spins or orbitals brings, so the crystal may be unstable against one.", "The values with spin–orbit coupling rest on a further run, with no atom moved. All the others leave it out.", "The hull is built from a list of measured and predicted phases of these elements, in the same method. Most of those were relaxed by a learned potential and then loosely by DFT, which in a few left the potential's cell as it was.", "In our tests the cohesive energies of 22 transition metals missed by 0.4 eV per atom on average, and a compound carries its elements' errors in proportion.", "The states at the Fermi level are averaged over about 0.1 eV.", "A label such as Ca1 counts that element's sites, in the structure's order.", "The formation energy is relative to fcc Ca, ω-Zr (lower in r²SCAN than its usual form), bcc Ta and N₂ molecules.", "Our list of phases has no other structure of this formula, so none was compared."], "values": {"formation_energy_eV_per_atom": -1.52, "energy_above_hull_meV_per_atom": 13, "cohesive_energy_eV_per_atom": 6.28, "band_gap_eV": 0.0, "states_at_fermi_level_per_eV_per_atom": 0.27, "unenhanced_sommerfeld_coefficient_mJ_per_K2_per_mol_of_atoms": 0.63, "density_g_per_cm3": 7.65, "volume_Å3_per_atom": 12.29, "magnetic_order": "none", "formation_energy_with_spin_orbit_eV_per_atom": -1.516, "band_gap_with_spin_orbit_eV": 0.0, "states_at_fermi_level_with_spin_orbit_per_eV_per_atom": 0.27, "dimensions_of_bonding": 3, "is_polar": false, "nearest_neighbours_Å": {"Ta–N": 2.17, "Zr–N": 2.23, "Ca–N": 2.4}, "neighbours": {"Ca1": "6 N at 2.40 Å [CaN₆ octahedron, angles 81 to 99°]", "Ca2": "6 N (2 at 2.44 and 4 at 2.46 Å) [CaN₆ octahedron, angles 81 to 99°]", "Zr": "6 N at 2.23 Å and 6 Ta at 3.20 Å [ZrN₆ octahedron, angles 85 to 95°]", "Ta": "6 N (4 at 2.17 and 2 at 2.19 Å), 2 Zr at 3.20 Å and 4 Ta at 3.20 Å [TaN₆ octahedron, angles 86 to 94°]", "N1": "3 Ta at 2.19 Å and 3 Ca at 2.44 Å", "N2": "2 Ta at 2.17 Å, 1 Zr at 2.23 Å and 3 Ca (1 at 2.40 and 2 at 2.46 Å)"}, "shortest_distances_of_other_pairs_Å": {"Ca–Ca": 3.2, "Ca–Zr": 3.33, "Ca–Ta": 3.33}, "lowest_mixture_of_other_formulas": [{"formula": "Ca2TaN3", "space_group": "Cmc2_1", "share_of_atoms": 0.469, "formation_energy_eV_per_atom": -1.48, "structure_is_by_analogy": true}, {"formula": "Ca3Zr2TaN6", "space_group": "C2/m", "share_of_atoms": 0.375, "formation_energy_eV_per_atom": -1.672, "structure_is_from": "Alexandria"}, {"formula": "TaN", "space_group": "P-62m", "share_of_atoms": 0.156, "formation_energy_eV_per_atom": -1.359, "structure_is_from": "the Materials Project"}], "energy_above_that_mixture_meV_per_atom": 13}, "structure": {"cell": {"a": 6.397, "c": 16.653}, "sites": [["Ca", "3a", 0, 0, 0], ["Ca", "9e", 0.5, 0, 0], ["Zr", "3b", 0, 0, 0.5], ["Ta", "9d", 0.5, 0, 0.5], ["N", "6c", 0, 0, 0.2374], ["N", "18h", 0.1621, 0.8379, 0.0958]], "relaxed_in": "r²SCAN", "before_relaxation": {"source": "a calculated one from the Alexandria database", "space_group": "R-3m", "cell": {"a": 6.433, "c": 16.754}, "sites": [["Ca", "3a", 0, 0, 0], ["Ca", "9e", 0.5, 0, 0], ["Zr", "3b", 0, 0, 0.5], ["Ta", "9d", 0.5, 0, 0.5], ["N", "6c", 0, 0, 0.2374], ["N", "18h", 0.1617, 0.8383, 0.0955]]}}, "notes_on_the_results": {"notes": ["Through its 6 N, Ca1 shares edges with 6 Ca and 6 Ta, and corners with 6 Zr. Through its 6 N, Ca2 shares edges with 6 Ca, 2 Zr and 4 Ta, and corners with 6 Ta. Through its 6 N, Zr shares edges with 6 Ca and 6 Ta, and corners with 6 Ca. Through its 6 N, Ta shares edges with 6 Ca, 2 Zr and 4 Ta, and corners with 6 Ca.", "No lower state came from starting with parallel or opposed spins."]}, "run_times": {"relaxation_and_ground_state": ["The learned potential PET-MAD, first guess at the structure, which DFT may not use (16 atoms): 16 s on 4 vCPUs (Intel Xeon).", "r²SCAN single point, 6 runs (16 atoms): from 12 s (196 k-points, light settings) to 21 s (196 k-points, spin-polarised, light settings) on 4 vCPUs (AMD EPYC), summing to 98 s.", "r²SCAN single point, 6 runs: from 12 s (16 atoms, 196 k-points, spin-polarised, light settings) to 45 s (32 atoms, 108 k-points, spin-polarised, light settings) on 16 vCPUs (AMD EPYC), summing to 2.4 min.", "r²SCAN relaxation, 2 runs (16 atoms): 10 s (6×6×6 k-mesh, 6 steps) and 26 s (11×11×11 k-mesh, 4 steps) on 16 vCPUs (AMD EPYC).", "r²SCAN single point with band energies (16 atoms, 6×6×6 k-mesh, bands at 162 k-points): 19 s on 16 vCPUs (AMD EPYC).", "r²SCAN single point with density of states (16 atoms, 98 k-points, 784-point k-mesh for the density of states): 13 s on 16 vCPUs (AMD EPYC).", "r²SCAN+SOC single point with density of states (16 atoms, 98 k-points, 784-point k-mesh for the density of states): 27 s on 16 vCPUs (AMD EPYC).", "Together these used 71 vCPU-minutes."]}}